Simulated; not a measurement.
{"material": "amorphous SiO₂/largely crystalline HfO₂ with an oxide layer of 75% Tm and 25% In", "family": "dipole layers between amorphous silica and largely crystalline hafnia", "design": {"dopant": "Tm", "codopant": "In", "share": 25}, "added_cations_1e14_per_cm2": {"In": 1.81, "Tm": 5.44}, "method": "Learned potentials made this structure. NEP89 quenched the two films, and PET-MAD relaxed them, and then, with every mass set to 25 u, melted the middle of the stack at 5000 K, held it at 3200 K for 4.5 ps, cooled it to 1400 K in 9 ps and then to 100 K, and relaxed it. r²SCAN in our DFT code at 500 eV (PAW, Γ point, dipole correction) then relaxed it for up to 12 steps, towards 0.12 eV/Å. Atoms tagged 0 stayed where the potentials put them, and those tagged 2 moved as one body. The undoped stacks' and crystalline oxides' values were calculated beforehand in our DFT code, with the same PAW files. A threshold shift is the vacuum step of a blank, which is the same stack with a layer of HfO₂, less this stack's. The learned potential is poor for open 4f shells, so it melted Lu in place of Tm, and only the DFT relaxation tells the two apart. There Tm is trivalent, with its 4f electrons held in the core, so their levels are left out of the gap.", "check_against_measurements": "This method missed its check: for six elements, differences between mean shifts were 0.32 V off, where 0.25 was allowed and predicting no change gives 0.44. That supports a large change's direction, and not its size. The other quantities are unchecked. No measured shift was compared for In. No measured shift was compared for Tm.", "limits": "There is no silicon channel, gate metal or fixed charge, and the layer was put at the interface by hand. The potentials have no explicit long-range electrostatics. PET-MAD's energies favour large dipoles more than r²SCAN's do, so it probably exaggerates differences between layers. The slab's free faces can set its gap. The melt's height is fixed by an assumed volume for each oxide, which the added thickness mostly repeats.", "note": "This is one small glass. Its step scatters from glass to glass by 0.6 to 1.2 V, depending on the layer, so only the mean of many is a prediction. A state's shares are as our DFT code divides it among the atoms, and another division would give other shares.", "caution": "Some of these results are doubtful; see the notes after them.", "zero_of_the_shifts": "The blank only adds HfO₂ to HfO₂, which should shift nothing, yet its vacuum step lies 0.26 ± 0.05 V from that of the stack with no layer, for an unknown cause. So the zero of these shifts is unsure by about that much, and those from the blank were mostly more negative than the measured ones. This layer's mean shift is negative from the blank and positive from the stack with no layer, so the calculation doesn't show which way it moves a threshold.", "threshold_shift_of_all_cells_V": {"mean": -0.171, "standard_error": 0.075, "cells": 128, "mean_from_the_stack_with_no_layer": 0.094}, "r2SCAN": {"vacuum_step_hafnia_less_silica_eV": 0.262, "slab_gap_eV": 3.241, "highest_filled_state_shares": {"O": 0.95, "Si": 0.0, "Hf": 0.04, "Tm": 0.0, "In": 0.0}, "lowest_empty_state_shares": {"O": 0.6, "Si": 0.06, "Hf": 0.03, "Tm": 0.08, "In": 0.23}, "threshold_shift_V": -1.538, "largest_force_left_eV_per_angstrom": 0.084, "dopants": {"In": {"effective_coordination_number": 4.72, "oxygen_bond_angstrom": 2.098, "share_of_its_oxygens_on_Si": 0.3, "share_of_its_oxygens_on_Hf": 0.5}, "Tm": {"effective_coordination_number": 5.5, "oxygen_bond_angstrom": 2.22, "share_of_its_oxygens_on_Si": 0.58, "share_of_its_oxygens_on_Hf": 0.42}}, "Si_O_Si_bridges": 40, "oxygens_on_one_Si": 16, "O_O_bonds": 0}, "structure_from_the_learned_potentials": {"cell_angstrom": [10.5, 10.5, 29.0], "elements": "O O O O O O Si O Si Si Si O O O O O Si Si Si O O O O O O Si Si Si O O O Si O O O O Si O O O O Si O O O O Si Si O O Si Si O O Si O O O O O Si Si Si Si O O O Si O O O Si O O Hf O O Hf Hf Hf O O O Hf O O O O Hf O O O Hf O O Hf O O O O Hf O Hf O O Hf O O O O O O Hf Hf Hf O Hf Hf O O O Hf Hf O Hf O O O Hf O Hf O O O O O O O O Hf Hf O O Hf Tm O O O O Tm In O O Tm O O O In O Tm Tm O O Tm", "tags": "01000110010010111010110110011101111010000110111101110000110000011010101022221112112112212212212122211122122221112211111112221112121121212122221111111111111111111111", "positions_angstrom": [[2.609, 7.785, 8.225], [7.796, 4.491, 15.207], [5.663, 5.964, 8.442], [4.306, 8.141, 6.277], [8.296, 1.01, 6.113], [7.588, 7.753, 12.421], [8.028, 0.425, 11.045], [8.242, 5.737, 7.437], [5.286, 4.387, 8.376], [9.79, 4.152, 11.788], [10.488, 8.053, 6.391], [6.395, 3.799, 7.366], [2.18, 0.976, 13.284], [2.153, 3.563, 5.657], [5.49, 3.655, 9.823], [1.286, 9.877, 9.316], [2.184, 4.805, 11.623], [8.825, 5.439, 5.95], [1.281, 8.284, 9.005], [3.838, 4.085, 7.714], [5.004, 1.093, 10.24], [2.629, 6.396, 12.008], [0.274, 1.742, 5.946], [4.634, 7.933, 18.384], [7.239, 9.099, 17.951], [6.728, 1.001, 6.444], [0.624, 3.317, 6.191], [5.562, 1.208, 16.926], [7.644, 6.766, 9.837], [9.632, 0.35, 10.687], [6.477, 1.127, 8.071], [5.836, 0.162, 9.196], [0.74, 4.627, 12.327], [7.062, 9.993, 10.058], [7.453, 1.95, 10.732], [6.797, 8.0, 7.461], [0.79, 3.501, 9.345], [1.538, 8.068, 5.873], [9.853, 0.628, 8.141], [2.889, 5.972, 6.201], [6.051, 10.086, 6.02], [1.632, 7.764, 11.991], [1.079, 1.933, 9.662], [4.785, 4.361, 5.297], [4.478, 0.029, 13.689], [1.966, 4.421, 10.045], [2.897, 10.063, 13.582], [0.216, 0.572, 9.485], [9.567, 6.902, 5.653], [9.931, 3.852, 10.193], [7.799, 9.908, 16.636], [7.497, 6.474, 11.442], [9.976, 4.324, 5.621], [4.895, 9.647, 8.341], [7.15, 6.618, 8.254], [6.222, 2.207, 5.46], [4.816, 7.686, 14.137], [1.145, 7.615, 10.448], [7.487, 4.775, 5.188], [0.604, 3.731, 7.745], [3.409, 4.463, 6.18], [5.507, 8.925, 7.023], [6.265, 3.812, 5.746], [5.85, 2.388, 10.79], [5.632, 1.471, 18.56], [0.049, 7.833, 8.042], [9.297, 3.01, 12.831], [2.859, 7.511, 6.641], [8.632, 5.32, 11.937], [9.984, 9.557, 6.042], [7.861, 10.414, 12.566], [9.77, 0.587, 6.534], [8.858, 3.642, 21.798], [1.866, 8.893, 21.805], [7.109, 10.307, 22.284], [3.609, 1.247, 23.812], [6.859, 6.366, 16.694], [2.024, 3.353, 19.713], [0.668, 9.051, 16.208], [5.36, 2.394, 23.386], [2.19, 7.139, 19.434], [5.669, 2.626, 12.375], [3.614, 8.938, 23.764], [0.013, 1.38, 18.065], [1.882, 7.624, 16.918], [1.862, 6.171, 21.996], [7.112, 6.498, 23.808], [7.048, 10.04, 20.19], [7.11, 5.057, 22.282], [1.861, 3.644, 21.801], [9.639, 7.684, 15.659], [5.364, 3.64, 21.8], [3.61, 10.306, 22.287], [5.239, 4.424, 14.311], [8.86, 8.891, 21.802], [3.794, 6.07, 18.542], [0.112, 6.498, 23.81], [5.359, 0.92, 21.998], [7.111, 1.248, 23.808], [2.442, 9.368, 15.008], [8.757, 5.901, 16.299], [1.845, 2.311, 17.945], [8.86, 2.395, 23.383], [3.612, 3.689, 23.758], [0.37, 7.706, 12.922], [1.863, 7.642, 23.388], [1.861, 0.921, 21.997], [0.11, 1.249, 23.81], [3.612, 6.496, 23.808], [3.594, 2.28, 20.126], [0.26, 4.988, 20.095], [8.693, 2.25, 18.448], [0.111, 10.308, 22.286], [3.611, 5.057, 22.282], [8.97, 3.776, 19.617], [10.455, 2.145, 16.178], [5.284, 3.22, 19.754], [5.747, 4.83, 16.258], [7.082, 4.281, 20.16], [10.115, 7.865, 18.962], [7.086, 0.858, 16.432], [5.362, 7.643, 23.384], [1.861, 2.394, 23.386], [0.11, 8.939, 23.761], [8.804, 9.253, 19.498], [3.532, 9.94, 19.999], [0.211, 2.458, 19.845], [8.861, 0.918, 21.996], [1.764, 9.075, 19.577], [5.359, 8.892, 21.799], [5.328, 9.722, 19.045], [9.022, 5.354, 18.248], [5.362, 6.169, 21.993], [5.148, 4.388, 18.13], [7.108, 8.94, 23.758], [10.49, 10.216, 20.072], [7.111, 3.691, 23.76], [10.416, 10.215, 14.611], [0.108, 3.69, 23.757], [0.11, 5.058, 22.283], [8.861, 7.643, 23.387], [8.862, 6.17, 21.996], [1.322, 10.099, 17.841], [0.546, 6.147, 18.418], [0.348, 1.796, 14.16], [9.346, 10.085, 17.277], [2.092, 3.144, 14.622], [4.12, 6.019, 16.454], [3.772, 4.862, 20.186], [9.238, 8.735, 13.7], [1.502, 3.716, 16.427], [6.207, 5.598, 11.939], [2.649, 8.979, 12.357], [6.18, 9.242, 13.517], [5.004, 2.388, 15.971], [4.808, 10.217, 17.015], [0.247, 5.347, 16.49], [4.48, 5.936, 13.108], [7.515, 9.212, 15.173], [3.929, 8.181, 16.176], [3.954, 2.471, 13.888], [2.184, 4.842, 18.162], [3.424, 4.108, 12.33], [7.181, 3.954, 13.258]]}, "structure_after_r2SCAN": {"cell_angstrom": [10.5, 10.5, 29.0], "elements": "O O O O O O Si O Si Si Si O O O O O Si Si Si O O O O O O Si Si Si O O O Si O O O O Si O O O O Si O O O O Si Si O O Si Si O O Si O O O O O Si Si Si Si O O O Si O O O Si O O Hf O O Hf Hf Hf O O O Hf O O O O Hf O O O Hf O O Hf O O O O Hf O Hf O O Hf O O O O O O Hf Hf Hf O Hf Hf O O O Hf Hf O Hf O O O Hf O Hf O O O O O O O O Hf Hf O O Hf Tm O O O O Tm In O O Tm O O O In O Tm Tm O O Tm", "tags": "01000110010010111010110110011101111010000110111101110000110000011010101022221112112112212212212122211122122221112211111112221112121121212122221111111111111111111111", "positions_angstrom": [[2.609, 7.785, 8.225], [7.674, 4.616, 15.079], [5.663, 5.964, 8.442], [4.306, 8.141, 6.277], [8.296, 1.01, 6.113], [7.519, 7.85, 12.305], [8.031, 0.471, 10.972], [8.242, 5.737, 7.437], [5.286, 4.387, 8.376], [9.732, 4.246, 11.698], [10.488, 8.053, 6.391], [6.395, 3.799, 7.366], [2.08, 1.07, 13.016], [2.153, 3.563, 5.657], [5.468, 3.651, 9.802], [1.309, 9.9, 9.276], [2.141, 4.864, 11.547], [8.825, 5.439, 5.95], [1.277, 8.301, 8.993], [3.838, 4.085, 7.714], [4.989, 1.078, 10.218], [2.568, 6.449, 11.938], [0.274, 1.742, 5.946], [4.511, 8.042, 18.16], [7.09, 9.204, 17.72], [6.728, 1.001, 6.444], [0.624, 3.317, 6.191], [5.387, 1.297, 16.712], [7.669, 6.819, 9.79], [9.639, 0.351, 10.66], [6.477, 1.127, 8.071], [5.835, 0.159, 9.187], [0.689, 4.681, 12.238], [7.072, 9.988, 10.022], [7.443, 1.969, 10.608], [6.797, 8.0, 7.461], [0.754, 3.534, 9.337], [1.538, 8.068, 5.873], [9.853, 0.628, 8.141], [2.889, 5.972, 6.201], [6.051, 10.086, 6.02], [1.569, 7.808, 11.934], [1.051, 1.97, 9.678], [4.785, 4.361, 5.297], [4.37, 0.149, 13.485], [1.914, 4.494, 9.968], [2.798, 10.175, 13.362], [0.234, 0.587, 9.476], [9.567, 6.902, 5.653], [9.868, 3.916, 10.111], [7.646, 10.038, 16.429], [7.462, 6.541, 11.383], [9.976, 4.324, 5.621], [4.895, 9.647, 8.341], [7.15, 6.618, 8.254], [6.222, 2.207, 5.46], [4.737, 7.819, 13.914], [1.048, 7.62, 10.407], [7.487, 4.775, 5.188], [0.604, 3.731, 7.745], [3.409, 4.463, 6.18], [5.507, 8.925, 7.023], [6.265, 3.812, 5.746], [5.841, 2.381, 10.743], [5.461, 1.575, 18.336], [0.049, 7.833, 8.042], [9.2, 3.085, 12.682], [2.859, 7.511, 6.641], [8.608, 5.426, 11.888], [9.984, 9.557, 6.042], [7.839, 10.52, 12.492], [9.77, 0.587, 6.534], [8.67, 3.815, 21.506], [1.677, 9.066, 21.513], [6.92, 10.479, 21.992], [3.42, 1.42, 23.52], [6.677, 6.594, 16.382], [1.831, 3.52, 19.433], [0.589, 9.209, 16.001], [5.172, 2.567, 23.094], [2.045, 7.294, 19.175], [5.664, 2.616, 12.311], [3.425, 9.111, 23.472], [-0.193, 1.569, 17.811], [1.784, 7.766, 16.684], [1.673, 6.344, 21.704], [6.923, 6.67, 23.516], [6.896, 10.225, 19.919], [6.922, 5.229, 21.99], [1.672, 3.816, 21.509], [9.526, 7.872, 15.505], [5.175, 3.813, 21.507], [3.421, 10.479, 21.995], [5.158, 4.485, 14.136], [8.672, 9.064, 21.51], [3.628, 6.211, 18.277], [-0.077, 6.67, 23.518], [5.17, 1.092, 21.706], [6.922, 1.421, 23.516], [2.359, 9.502, 14.79], [8.595, 6.108, 16.093], [1.644, 2.475, 17.68], [8.671, 2.567, 23.091], [3.423, 3.862, 23.466], [0.336, 7.755, 12.897], [1.674, 7.815, 23.096], [1.672, 1.094, 21.705], [-0.079, 1.422, 23.518], [3.424, 6.668, 23.516], [3.4, 2.445, 19.833], [0.097, 5.168, 19.801], [8.508, 2.539, 18.09], [-0.078, 10.48, 21.994], [3.422, 5.229, 21.99], [8.785, 3.992, 19.334], [10.278, 2.301, 15.91], [5.104, 3.351, 19.494], [5.634, 4.993, 16.054], [6.895, 4.464, 19.871], [10.05, 8.081, 18.706], [6.909, 0.971, 16.201], [5.173, 7.816, 23.092], [1.672, 2.566, 23.094], [-0.079, 9.112, 23.469], [8.649, 9.398, 19.248], [3.355, 10.088, 19.727], [0.001, 2.642, 19.575], [8.672, 1.091, 21.704], [1.575, 9.225, 19.314], [5.17, 9.064, 21.507], [5.166, 9.835, 18.847], [8.832, 5.642, 18.022], [5.173, 6.341, 21.701], [5.003, 4.53, 17.878], [6.92, 9.112, 23.466], [10.301, 10.412, 19.795], [6.922, 3.863, 23.468], [10.347, 10.335, 14.401], [-0.081, 3.863, 23.465], [-0.078, 5.231, 21.991], [8.673, 7.816, 23.095], [8.673, 6.343, 21.704], [1.176, 10.284, 17.595], [0.414, 6.336, 18.148], [0.252, 1.895, 13.932], [9.174, 10.268, 17.066], [1.972, 3.23, 14.402], [3.981, 6.145, 16.179], [3.59, 5.011, 19.905], [9.157, 8.85, 13.558], [1.315, 3.873, 16.161], [6.168, 5.66, 11.82], [2.573, 9.059, 12.159], [6.078, 9.378, 13.323], [4.799, 2.447, 15.759], [4.657, 10.304, 16.792], [0.066, 5.501, 16.23], [4.437, 6.024, 12.99], [7.397, 9.329, 14.972], [3.84, 8.31, 15.954], [3.845, 2.53, 13.737], [2.021, 5.005, 17.868], [3.401, 4.149, 12.176], [7.124, 4.009, 13.16]]}, "notes_on_the_results": {"known_limit": "Where our DFT code holds a lanthanide's 4f shell in the core, it uses pslibrary's PAW files with an added f projector. That projector was set by agreement with VASP, so a repeat in VASP isn't wholly independent. "}, "run_times": ["melt and quench of 2 cells with the learned potential PET-MAD, 64 runs (164 atoms): 2,062 to 6,628 s each on 4 vCPUs (AMD EPYC, Intel Xeon).", "r²SCAN relaxation in our DFT code, 128 runs (164 atoms): 166 to 1,168 s each on 16 vCPUs (AMD EPYC, Intel Xeon).", "HSE06 single point in our DFT code, 4 runs (164 atoms): 522 to 1,091 s each on 16 vCPUs (AMD EPYC, Intel Xeon)."]}